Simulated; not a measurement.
{"formula": "KSbF6", "space_group": "P4_2/mcm", "property": "Seebeck coefficient against doping and temperature", "of": {"carriers": "holes"}, "method": {"name": "Boltzmann equation at a constant relaxation time, on HSE06's bands with spin–orbit coupling, as our own script fitted them to its levels and r²SCAN's", "program": "The DFT code and BoltzTraP2 26.3.1", "known_error": "In our only tests with gaps over 1 eV in r²SCAN, on three oxides and TiCoSb, whose gaps reach 2.2 eV, it fell short of all 14 measured coefficients, typically by a third. Our checks add no k-points between the lines that a note describes, so a value can occasionally be off by several times what they show, above all where many bands cross near an edge, as in a supercell."}, "notes": ["Each mass is that of one parabolic band with as many holes and the same conductivity or Seebeck coefficient.", "The values without an axis are for grains of all orientations side by side.", "While one sign of carrier conducts, the coefficient depends on how the relaxation time changes with energy, and not on its length. The second set of values has scattering in proportion to the density of states, which in doped crystals missed measurements by more, nearly always falling short, and sometimes had the wrong sign.", "Doping only moves the Fermi level in the static crystal's bands, which is crude at 10²¹ per cm³. Phonon drag and polarons are left out, and whether the crystal can be so doped or so heated isn't calculated.", "The remaining notes are on the crystal's structure and ground state.", "The gap of a halide in r²SCAN is typically 25 to 35% too narrow, by our tests."], "caution": "Some of these results are doubtful; see the notes after them.", "structure": {"cell": {"a": 5.231, "c": 9.71}, "sites": [["K", "2b", 0, 0, 0.25], ["Sb", "2c", 0.5, 0.5, 0], ["F", "4i", 0.243, 0.243, 0], ["F", "8o", 0.3181, 0.3181, 0.3632]], "relaxed_in": "r²SCAN", "starting_structure": "a calculated one from the Materials Project"}, "values": {"net_doping_per_cm3": [1e+18, 1e+19, 1e+20, 1e+21], "seebeck_coefficient_microvolt_per_K": {"300 K": [805, 607, 409, 219], "600 K": [881, 682, 484, 286], "900 K": [923, 725, 527, 329]}, "seebeck_coefficient_with_scattering_by_density_of_states_microvolt_per_K": {"300 K": [713, 515, 318, 132], "600 K": [835, 637, 439, 246], "900 K": [934, 735, 537, 345]}, "seebeck_coefficient_by_axis_microvolt_per_K": {"a": {"300 K": [772, 573, 376, 187], "600 K": [864, 666, 467, 271], "900 K": [901, 702, 504, 306]}, "c": {"300 K": [831, 633, 435, 240], "600 K": [890, 692, 493, 295], "900 K": [934, 736, 538, 340]}}, "conductivity_over_relaxation_time_1e18_per_ohm_m_s": {"300 K": [0.0021, 0.021, 0.21, 1.9], "600 K": [0.0011, 0.011, 0.11, 1.1], "900 K": [0.0008, 0.008, 0.08, 0.78]}, "conductivity_over_relaxation_time_by_axis_1e18_per_ohm_m_s": {"a": {"300 K": [0.0014, 0.014, 0.14, 1.1], "600 K": [0.0006, 0.006, 0.06, 0.56], "900 K": [0.0004, 0.004, 0.04, 0.39]}, "c": {"300 K": [0.0035, 0.035, 0.35, 3.4], "600 K": [0.0021, 0.021, 0.21, 2.0], "900 K": [0.0016, 0.016, 0.16, 1.6]}}, "fermi_level_below_the_valence_band_top_eV": {"300 K": [-0.18, -0.12, -0.06, 0.0], "600 K": [-0.43, -0.31, -0.19, -0.07], "900 K": [-0.7, -0.52, -0.34, -0.16]}, "conductivity_mass_in_electron_masses": {"300 K": [13, 13, 14, 15], "600 K": [25, 25, 26, 27], "900 K": [35, 35, 35, 36]}, "seebeck_mass_in_electron_masses": {"300 K": [11, 11, 11, 11], "600 K": [10, 10, 10, 9.8], "900 K": [9.3, 9.3, 9.3, 9.2]}, "highest_power_factor_over_relaxation_time_1e10_W_per_m_K2_s": {"300 K": 9.0, "600 K": 8.6, "900 K": 8.4}, "doping_at_that_power_factor_per_cm3": {"300 K": 1e+21, "600 K": 1e+21, "900 K": 1e+21}, "seebeck_coefficient_at_that_power_factor_microvolt_per_K": {"300 K": 219, "600 K": 286, "900 K": 329}, "gap_of_these_bands_eV": 7.72}, "ground_state": {"method": "r²SCAN", "program": "dft", "energy_above_hull_meV_per_atom": 0, "magnetic_order": "none"}, "notes_on_the_results": {"notes": ["The holes are so heavy that they may hop rather than move in bands, which the calculation assumes.", "The bands are r²SCAN's, corrected by a fit to HSE06's own levels at 36 k-points. Near the edges the fit misses a point that is left out of it by about 2 meV, on average.", "The bands have a gap of 7.72 eV, against a gap of 6.25 eV in r²SCAN with spin–orbit coupling.", "Within 0.3 eV of their top, the valence bands have maxima at Γ (one valley), at X (2 valleys, 0.04 eV lower), at a point near k = (0.31, 0, 0) (one valley, 0.07 eV lower), at M (one valley, 0.07 eV lower) and further off at other points. Here k is in the reciprocal axes of the conventional cell. Valleys with a barrier of under 15 meV between them count as one. Where two bands cross, the interpolation can make the crossing look like a valley.", "The sums count the calculated bands' states within 1.2 eV of the band edges, with BoltzTraP2's limit on the Fermi function's argument (fd._FD_XMAX) set to 60. For the second set, our script finds the mean squared velocity at each energy in bins of 0.005 meV, on up to eight randomly shifted k-meshes.", "BoltzTraP2 interpolated the bands from 133 k-points that symmetry leaves distinct, and misses further points near the edges by about 1 meV. The crystal's lattice planes lie up to 9.7 Å apart, so each k-point near a band edge was put on a line of 12 across the zone, at right angles to those planes. As a check, the sums were repeated with lines of half as many, and with a Fourier series that is smoother from one line to the next, each time with other random shifts. That changes the given tables of Seebeck coefficients and conductivities by 4% or less, with a coefficient's size taken as at least 86 μV/K and at most 500.", "The highest power factor is sought among the dopings of 10¹⁷ to 10²¹ per cm³ that give the coefficient the carriers' own sign, and leave the Fermi level within 0.5 eV of the gap. At 300, 600 and 900 K it is still rising at one of those limits."]}, "run_times": {"this_property": ["r²SCAN+SOC single point with band energies, 3 runs (16 atoms, 36 k-points): from 9 s (bands at 6 k-points) to 19 s (bands at 47 k-points) on 16 vCPUs (AMD EPYC), summing to 41 s.", "Gaussian-process model of a hybrid's correction to the bands, 3 runs: 1 to 2 s each on 4 vCPUs (Intel Xeon), summing to 5 s.", "HSE06+SOC single point with band energies, 2 runs (16 atoms, 18 k-points, light settings): 79 s (bands at 12 k-points) and 1.9 min (bands at 18 k-points) on 16 vCPUs (AMD EPYC).", "r²SCAN+SOC single point with band energies (16 atoms, 36 k-points, bands at 92 k-points): 40 s on 16 vCPUs (Intel Xeon).", "BoltzTraP2, band interpolation and Boltzmann transport, 3 runs (16 atoms, 24 bands): from 30 s (72 irreducible k-points) to 55 s (133 irreducible k-points) on 4 vCPUs, summing to 1.9 min.", "BoltzTraP2, band interpolation and search for valleys (16 atoms, 24 bands, 47 irreducible k-points): 3 s on 4 vCPUs (AMD EPYC).", "Together these used 82 vCPU-minutes."]}}